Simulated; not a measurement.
{"material": "Al0.83Sc0.17N with Y on 12.5% of the cation sites, stress-free", "series": ["Wurtzites with 6 Y on cation sites, in a cell of 48 formula units, stress-free: the host changes", "Al0.83Sc0.17N with 6 X on cation sites, in a cell of 48 formula units, stress-free: the element X changes", "Al0.83Sc0.17N with n Y on cation sites, in a cell of 48 formula units, stress-free: the number n changes"], "method": "Plane-wave PAW DFT in our DFT code, with static nuclei, in a neutral periodic cell of 48 formula units, Al34Sc8Y6N48. Structures were searched with the learned potential PET-MAD, which also proposed the steps, and relaxed on r²SCAN+rVV10's forces at the k-point (¼, ¼, ¼). Values in r²SCAN, PBEsol and LDA are each relaxed again in that functional, on its own lattice, and HSE06's are single points on the r²SCAN+rVV10 structures. Energies, gaps and charges are taken on four k-points that include Γ, after a search for lower electronic states, which also tries spin in the main method, and in the others if the gap is narrow. A gap is between the last filled and the first empty level there, a defect's included. The smooth cutoff is centred at 570 eV, or 510 eV in HSE06. The cell's size and c/a are free, and it keeps its hexagonal or cubic shape. The cations are in one fixed quasi-random arrangement. Coordinations are Hoppe's effective ones, with their weighted bond lengths. The layered structure is the wurtzite's own cell, relaxed with each column's mean buckling held at zero, so it needn't be a minimum. Rock salt and zinc blende have a quasi-random arrangement of their own. Two cells' levels are lined up by the mean electrostatic potential at their N atoms. There is no vibrational, surface or interface energy.", "known_errors": ["The checks against measurements give mean differences, for r²SCAN+rVV10 unless another method is named. Our marks were set beforehand. A value's is in brackets, and changes between compositions or stresses have to be within 50% of their size, with 80% going the right way.", "The lattice constant a, against AlScN and GaScN films: 0.8% off on 13 values (mark 1%); the changes are 31% off; 9 of 9 go the right way. This met our marks.", "The ratio c/a, against AlScN, AlBN, GaScN and ZnMgO films: 0.9% off on 20 values (mark 1.5%); the changes are 33% off; 12 of 12 go the right way. This met our marks.", "The HSE06 gap, against AlScN, AlBN, AlYN and ZnMgO films: 12% off on 13 values (mark 10%); the changes are 39% off; 7 of 8 go the right way. This missed our marks.", "The dopant's share past which rock salt is lower than wurtzite, against where it first appears in films: 33% off on 4 values (mark 25%). This missed our marks. It's 49% against 35 to 40% in AlScN, 37% against 58% in ZnMgO, and 19% against 30% in AlCrN.", "Other dopants weren't checked, nor the effects of vacancies or strain.", "VASP's r²SCAN+rVV10 differs by 1% on 7 energies (of 339 meV per formula unit on average).", "In undoped crystals, on 33 energies (of 350 meV per formula unit on average), the differences from the RPA are 3% for r²SCAN+rVV10, 5% for r²SCAN, 9% for PBEsol, 6% for LDA and 4% for HSE06.", "A doped cell's stress-free phases are searched twice, the second time harder. So a lower form may remain.", "Another quasi-random arrangement of the dopants changed 36 energies between phases by 5% on average, and 27 meV per formula unit at most."], "energy_over_the_wurtzite_phase_meV_per_formula_unit": {"layered hexagonal (held flat)": {"r²SCAN+rVV10": 142.5, "r²SCAN": 152.1, "PBEsol": 102.3, "LDA": 97.6, "HSE06": 138.2, "methods_agree_on_the_sign": "yes"}, "rock salt": {"r²SCAN+rVV10": 225.4, "r²SCAN": 267.4, "PBEsol": 142.3, "LDA": 127.8, "HSE06": 230.2, "methods_agree_on_the_sign": "yes"}, "zinc blende": {"r²SCAN+rVV10": 102.9, "r²SCAN": 102.0, "PBEsol": 97.3, "LDA": 100.1, "HSE06": 107.6, "methods_agree_on_the_sign": "yes"}}, "lowest_of_these": {"r²SCAN+rVV10": "wurtzite", "r²SCAN": "wurtzite", "PBEsol": "wurtzite", "LDA": "wurtzite", "HSE06": "wurtzite"}, "changes": {"from": "AlN with Sc on 16.7% of the cation sites, stress-free", "the layered hexagonal (held flat) phase's energy over the wurtzite phase's, in meV per formula unit": {"r²SCAN+rVV10": -0.2, "r²SCAN": -1.2, "PBEsol": -3.0, "LDA": -0.4, "HSE06": -2.4, "methods_agree_on_the_sign": "too close to tell"}, "the rock salt phase's energy over the wurtzite phase's, in meV per formula unit": {"r²SCAN+rVV10": 19.0, "r²SCAN": 17.3, "PBEsol": 23.9, "LDA": 28.2, "HSE06": 25.9, "methods_agree_on_the_sign": "yes"}, "the zinc blende phase's energy over the wurtzite phase's, in meV per formula unit": {"r²SCAN+rVV10": 26.8, "r²SCAN": 26.2, "PBEsol": 26.6, "LDA": 27.5, "HSE06": 27.3, "methods_agree_on_the_sign": "yes"}, "the wurtzite phase's gap, in eV": {"r²SCAN+rVV10": -0.58, "r²SCAN": -0.58, "PBEsol": -0.57, "LDA": -0.5, "HSE06": -0.69, "methods_agree_on_the_sign": "yes"}, "the wurtzite phase's last filled and first empty levels, in eV": {"HSE06": [0.16, -0.53]}}, "phases": {"wurtzite": {"search": "PET-MAD relaxed 51 starts, of which 51 kept this phase, and r²SCAN+rVV10 refined 2.", "r²SCAN+rVV10": {"a_A": 3.279, "c_A": 5.045, "c_over_a": 1.539, "mean_u": 0.3936, "least_and_most_buckling_of_a_column_A": [0.3, 0.65], "volume_per_cation_site_A3": 23.49, "by_element": {"Al": {"coordination": 3.9, "bond_A": 1.911, "bader_charge_e": 2.49}, "Y": {"coordination": 4.1, "bond_A": 2.209, "bader_charge_e": 1.96}, "Sc": {"coordination": 3.9, "bond_A": 2.08, "bader_charge_e": 1.88}, "N": {"coordination": 3.7, "bond_A": 1.946, "bader_charge_e": -2.32}}}, "r²SCAN": {"a_A": 3.282, "c_A": 5.06}, "PBEsol": {"a_A": 3.284, "c_A": 5.032}, "LDA": {"a_A": 3.26, "c_A": 4.983}, "gap_eV": {"r²SCAN+rVV10": 3.68, "r²SCAN": 3.7, "PBEsol": 3.17, "LDA": 3.23, "HSE06": 4.47}}, "layered hexagonal (held flat)": {"r²SCAN+rVV10": {"a_A": 3.448, "c_A": 4.353, "c_over_a": 1.263, "mean_u": 0.5, "least_and_most_buckling_of_a_column_A": [0.0, 0.0], "volume_per_cation_site_A3": 22.41, "by_element": {"Al": {"coordination": 4.4, "bond_A": 1.974, "bader_charge_e": 2.5}, "Y": {"coordination": 4.8, "bond_A": 2.225, "bader_charge_e": 1.95}, "Sc": {"coordination": 4.8, "bond_A": 2.114, "bader_charge_e": 1.88}, "N": {"coordination": 4.3, "bond_A": 2.013, "bader_charge_e": -2.33}}}, "r²SCAN": {"a_A": 3.452, "c_A": 4.362}, "PBEsol": {"a_A": 3.455, "c_A": 4.338}, "LDA": {"a_A": 3.429, "c_A": 4.298}, "gap_eV": {"r²SCAN+rVV10": 2.1, "r²SCAN": 2.12, "PBEsol": 1.68, "LDA": 1.62, "HSE06": 2.88}, "last_filled_and_first_empty_levels'_shifts_from_the_wurtzite_phase_eV": {"HSE06": [1.2, -0.39]}}, "rock salt": {"search": "PET-MAD relaxed 51 starts, of which 51 kept this phase, and r²SCAN+rVV10 refined 2.", "r²SCAN+rVV10": {"a_A": 4.27, "volume_per_cation_site_A3": 19.46, "by_element": {"Al": {"coordination": 5.5, "bond_A": 2.058, "bader_charge_e": 2.52}, "Sc": {"coordination": 5.8, "bond_A": 2.178, "bader_charge_e": 1.89}, "Y": {"coordination": 5.8, "bond_A": 2.275, "bader_charge_e": 1.97}, "N": {"coordination": 5.4, "bond_A": 2.093, "bader_charge_e": -2.34}}}, "r²SCAN": {"a_A": 4.278}, "PBEsol": {"a_A": 4.266}, "LDA": {"a_A": 4.231}, "gap_eV": {"r²SCAN+rVV10": 1.7, "r²SCAN": 1.75, "PBEsol": 1.23, "LDA": 1.17, "HSE06": 2.46}, "last_filled_and_first_empty_levels'_shifts_from_the_wurtzite_phase_eV": {"HSE06": [1.08, -0.93]}}, "zinc blende": {"search": "PET-MAD relaxed 51 starts, of which 51 kept this phase, and r²SCAN+rVV10 refined 2.", "r²SCAN+rVV10": {"a_A": 4.556, "volume_per_cation_site_A3": 23.65, "by_element": {"Al": {"coordination": 4.0, "bond_A": 1.915, "bader_charge_e": 2.48}, "Sc": {"coordination": 4.0, "bond_A": 2.073, "bader_charge_e": 1.86}, "Y": {"coordination": 4.0, "bond_A": 2.203, "bader_charge_e": 1.94}, "N": {"coordination": 3.7, "bond_A": 1.95, "bader_charge_e": -2.31}}}, "r²SCAN": {"a_A": 4.563}, "PBEsol": {"a_A": 4.559}, "LDA": {"a_A": 4.522}, "gap_eV": {"r²SCAN+rVV10": 3.18, "r²SCAN": 3.21, "PBEsol": 2.71, "LDA": 2.71, "HSE06": 3.95}, "last_filled_and_first_empty_levels'_shifts_from_the_wurtzite_phase_eV": {"HSE06": [-0.04, -0.56]}}}, "r²SCAN+rVV10_structure_of_the_wurtzite_phase": {"cell_A": [[9.837, 0.0, 0.0], [0.0, 11.359, 0.0], [0.0, 0.0, 10.09]], "fractional_positions": {"Al": "0.0053 0.9996 0.0036; 0.1675 0.2422 0.0119; 0.9941 0.1583 0.2475; 0.1675 0.4090 0.2469; 0.9914 0.0016 0.5006; 0.0007 0.1519 0.7571; 0.0061 0.4913 0.0109; 0.1702 0.7583 0.9965; 0.1637 0.9271 0.2506; 0.0066 0.5105 0.5031; 0.1590 0.7603 0.5084; 0.9995 0.6775 0.7637; 0.1633 0.9218 0.7531; 0.3283 0.9975 0.0048; 0.4941 0.2473 0.0001; 0.3430 0.1633 0.2454; 0.5034 0.4031 0.2594; 0.5087 0.2377 0.5010; 0.3340 0.1522 0.7587; 0.3311 0.4941 0.0194; 0.4935 0.7610 0.0001; 0.5053 0.9248 0.2513; 0.5012 0.7554 0.5038; 0.4995 0.9201 0.7514; 0.8392 0.2437 0.0020; 0.6653 0.1641 0.2516; 0.6705 0.0042 0.5027; 0.8299 0.2356 0.5028; 0.6672 0.1590 0.7496; 0.8321 0.7634 0.9979; 0.8298 0.9313 0.2500; 0.6603 0.4984 0.5050; 0.6657 0.6827 0.7613; 0.8381 0.9205 0.7574", "Y": "0.1686 0.2414 0.4865; 0.1732 0.4135 0.7592; 0.0029 0.6730 0.2321; 0.8398 0.4115 0.7293; 0.6624 0.4959 0.9852; 0.8230 0.7523 0.5040", "Sc": "0.3388 0.9899 0.4916; 0.4947 0.4081 0.7328; 0.3340 0.6806 0.2423; 0.3377 0.5112 0.4747; 0.3358 0.6762 0.7439; 0.6644 0.0036 0.9919; 0.8336 0.4039 0.2579; 0.6561 0.6699 0.2386", "N": "0.0004 0.0008 0.1909; 0.1682 0.2401 0.2067; 0.9785 0.1562 0.4327; 0.1557 0.4282 0.4371; 0.9991 0.9954 0.6925; 0.1672 0.2232 0.7073; 0.0034 0.1617 0.9488; 0.1705 0.4108 0.9791; 0.0074 0.4830 0.1947; 0.1774 0.7774 0.1791; 0.0140 0.6670 0.4499; 0.1470 0.9183 0.4395; 0.0095 0.5273 0.6895; 0.1527 0.7637 0.7001; 0.0013 0.6660 0.9607; 0.1662 0.9207 0.9424; 0.3347 0.0018 0.1985; 0.5034 0.2462 0.1904; 0.3613 0.1594 0.4293; 0.5138 0.3997 0.4529; 0.3325 0.9933 0.6996; 0.4988 0.2251 0.6894; 0.3321 0.1603 0.9518; 0.4685 0.4036 0.9397; 0.3391 0.4882 0.2139; 0.4971 0.7725 0.1842; 0.3290 0.6978 0.4553; 0.5235 0.9112 0.4402; 0.3403 0.5096 0.6757; 0.5152 0.7641 0.6918; 0.3330 0.6619 0.9615; 0.4826 0.9168 0.9389; 0.6634 0.0068 0.1969; 0.8313 0.2311 0.1897; 0.6683 0.1645 0.4424; 0.8338 0.4148 0.4754; 0.6684 0.9962 0.7015; 0.8363 0.2182 0.6882; 0.6659 0.1833 0.9374; 0.8585 0.4033 0.9529; 0.6567 0.4883 0.2032; 0.8195 0.7746 0.1896; 0.6369 0.6517 0.4431; 0.8301 0.9360 0.4384; 0.6572 0.5216 0.7045; 0.8342 0.7564 0.7241; 0.6625 0.6917 0.9510; 0.8483 0.9218 0.9438"}}, "run_times": ["one phase's search with PET-MAD, and its r²SCAN+rVV10 relaxations in our DFT code (96 atoms): 195 s on 4 vCPUs (AMD EPYC).", "one phase's search with PET-MAD, and its r²SCAN+rVV10 relaxations in our DFT code, 5 runs (96 atoms): 85 to 269 s each on 8 vCPUs (AMD EPYC).", "one route's r²SCAN+rVV10 relaxations and elastic bands in our DFT code, with starts and steps from PET-MAD (96 atoms): 974 s on 8 vCPUs (AMD EPYC).", "r²SCAN+rVV10 single points in our DFT code, with a search for lower electronic states and Bader charges (96 atoms): 430 s on 16 vCPUs (AMD EPYC).", "the phases, bands and saddle relaxed again in r²SCAN, in our DFT code, with steps from PET-MAD (96 atoms): 695 s on 8 vCPUs (AMD EPYC).", "r²SCAN single points in our DFT code, with a search for lower electronic states (96 atoms): 303 s on 16 vCPUs (Intel Xeon).", "the phases, bands and saddle relaxed again in PBEsol, in our DFT code, with steps from PET-MAD (96 atoms): 453 s on 8 vCPUs (AMD EPYC).", "PBEsol single points in our DFT code, with a search for lower electronic states (96 atoms): 72 s on 16 vCPUs (Intel Xeon).", "the phases, bands and saddle relaxed again in LDA, in our DFT code, with steps from PET-MAD (96 atoms): 367 s on 8 vCPUs (AMD EPYC).", "LDA single points in our DFT code, with a search for lower electronic states (96 atoms): 54 s on 16 vCPUs (AMD EPYC).", "HSE06 single points in our DFT code, with a search for lower electronic states (96 atoms): 43 s on one H200."]}